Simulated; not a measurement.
{"stack_from_the_bottom_up": "Ta(110) | Mo(110)", "subject": "The electrical resistance and the adhesion of a clean, sharp join of two conductors, as at the floor of a via in a chip's wiring.", "series": ["Sharp joins with Ta(110) (what changes is the other conductor, and with it the match of the lattices)", "Sharp joins with Mo(110) (what changes is the other conductor, and with it the match of the lattices)"], "method": {"structure": "Plane-wave PAW r²SCAN in our DFT code, at 0 K, with a smooth cutoff centred on 450 eV and no spin–orbit coupling. The slab has 40 atoms and 29 Å², with vacuum beyond it and a dipole correction. Its crystals share one plane lattice, at which each bulk was relaxed along the normal. Each lead's outer planes keep that bulk's spacing, and the upper ones move as one block. The rest was relaxed with 26 k-points in the plane and 0.2 eV of Gaussian smearing, without spin.", "search": "The learned potentials PET-MAD-XS and PET-MAD proposed forms, in 360 relaxations and short anneals. Those varied each crystal's translation and twin, and the number of each lead's atoms at its face (by whole formula units), which come from or go to its bulk. 2 of 2 independent searches ended within 0.01 J/m² of PET-MAD's lowest. r²SCAN relaxed 1 form, and the lowest that kept both leads' crystals whole is given. The faces, their terminations and orientation, and the repeat were chosen, and not searched. The interfaces were kept sharp, so mixing and reaction weren't tried.", "resistance": "Landauer transmission at zero bias between two semi-infinite perfect crystals, from plane-wave PAW DFT in our DFT code, in r²SCAN, PBEsol, LAK (the meta-GGA of Lebeda, Aschebrock and Kümmel) and PBEsol+SOC (with spin–orbit coupling), all on one structure. The junction's potential comes from a slab of 76 atoms, with about 15 Å or more of each crystal, k-points that span 38 Å or more, a Gaussian smearing of 0.1 eV and no search for lower electronic states. Each crystal's potential comes from a bulk run of its own. The plane waves fade out smoothly around 450 eV in r²SCAN, 300 eV in PBEsol, 570 eV in LAK and 300 eV in PBEsol+SOC. The conductance per area, G, is averaged over the electrons' energies at 300 K, with the atoms at rest, and is summed over 164 inequivalent k-points in r²SCAN, on a fixed mesh of 18×18. With G₁ and G₂ the perfect crystals' ballistic conductances, the specific resistance is 1/G − (1/G₁ + 1/G₂)/2, a formula that takes the arriving electrons' directions to be randomised. 1 fΩ m² is 10⁻¹⁵ Ω m².", "adhesion": "The work of adhesion parts two materials. A bare lead is left with a perfect, pure face, for which any atoms come from or go to its bulk. Each half keeps the stack's plane lattice, and was shaken and relaxed by r²SCAN, with no search for reconstructions. The energies are single points with 54 k-points and 0.15 eV of smearing, extrapolated to none, each with a search for lower electronic states, which tries other magnetic orders in r²SCAN only. PBEsol and RPBE use r²SCAN's structures, scaled evenly to their own mean volume of the two leads."}, "checks_and_errors": {"resistance": "This method missed its lab check. On sharp joins of 27 pairs of elemental metals, the main method differed from the resistances measured in cold, mostly sputtered multilayers by a factor of 1.8 on average, with 16 too high, and several off by over threefold. A magnet counted by a quarter of the sum of its two spins' resistances. Without the 4 pairs that mix most in those samples the mean factor was 1.6. Where two pairs' measurements differ by over 75%, it ordered them rightly 83% of the time. Through a layer of h-BN it was many orders of magnitude under the one measurement, whose transferred sheet may not have been in clean contact. We found no usable measurement for a conducting liner, a residue or a compound's join. As a second code, SIESTA with TBtrans repeated 88 of our smaller junctions in PBEsol, on the same structures and by the same formula. Of those, 53 had a liner or residue, and 81 were drawn at random. It gave no result on 2 more. It hadn't finished 2 more. Our DFT code's whole resistance differed from SIESTA's by a median 1.9%, and by at most 17%.", "adhesion": "Works of adhesion missed our lab check, on 12 similar pairs, nearly all with Cu. Clean cells at 0 K differed from the measurements, most of which were made hot, by 99% of their size on average (10 too high).", "our_tests_of_these_stacks": "In 12 stacks, longer leads with refined k-points moved the resistance by under 4%, but by 9% through graphene. In eight, denser k-points moved the work by under 1%. Relaxing 4 Å more of each lead moved the work by up to 3%, and the resistance by up to 4% in six joins and by 5, 9 and 21% through three crystalline films. In 12 joins drawn at random, a search of twice the effort from another seed found a form over 0.01 J/m² lower once, by 0.02 J/m². Another orientation can change both values far more.", "limits": "A real join is often rough, mixed or contaminated. A small repeat has no widely spaced misfit dislocations, and fixes the crystals' orientation and strain."}, "layers_in_r²SCAN": {"lower Ta": {"crystal": "bcc", "surface_cells": 4, "principal_strains_in_the_plane_percent": [-2.3, -2.3], "strain_along_the_normal_percent": 2.5}, "upper Mo": {"crystal": "bcc", "surface_cells": 4, "principal_strains_in_the_plane_percent": [2.4, 2.4], "strain_along_the_normal_percent": -2.2, "least_angle_between_its_closest_rows_and_those_of_the_crystal_below_deg": 0}, "atoms_added_to_the_lower_and_the_upper_lead's_perfect_face": [0, 0]}, "resistance": {"by_method": {"r²SCAN": {"specific_resistance_fOhm_m2": 0.685, "conductance_per_fOhm_m2": 0.7038, "perfect_crystal's_ballistic_conductance_per_fOhm_m2": {"lower Ta": 1.74, "upper Mo": 1.12}, "percent_of_channels_reflected": {"lower Ta": 59.4, "upper Mo": 36.9}, "percent_that_must_reflect_for_want_of_a_channel_at_the_same_wavevector_of_this_cell": {"lower Ta": 40.0, "upper Mo": 6.0}, "change_in_the_resistance_on_every_other_k_point_percent": -1.1}, "PBEsol": {"specific_resistance_fOhm_m2": 0.666, "conductance_per_fOhm_m2": 0.7265, "perfect_crystal's_ballistic_conductance_per_fOhm_m2": {"lower Ta": 1.78, "upper Mo": 1.16}, "percent_of_channels_reflected": {"lower Ta": 59.3, "upper Mo": 37.4}, "percent_that_must_reflect_for_want_of_a_channel_at_the_same_wavevector_of_this_cell": {"lower Ta": 38.0, "upper Mo": 4.0}, "change_in_the_resistance_on_every_other_k_point_percent": -3.4}, "LAK": {"specific_resistance_fOhm_m2": 0.717, "conductance_per_fOhm_m2": 0.674, "perfect_crystal's_ballistic_conductance_per_fOhm_m2": {"lower Ta": 1.64, "upper Mo": 1.08}, "percent_of_channels_reflected": {"lower Ta": 59.0, "upper Mo": 37.7}, "percent_that_must_reflect_for_want_of_a_channel_at_the_same_wavevector_of_this_cell": {"lower Ta": 40.0, "upper Mo": 8.0}, "change_in_the_resistance_on_every_other_k_point_percent": -1.4}, "PBEsol+SOC": {"specific_resistance_fOhm_m2": 0.677, "conductance_per_fOhm_m2": 0.7156, "perfect_crystal's_ballistic_conductance_per_fOhm_m2": {"lower Ta": 1.77, "upper Mo": 1.14}, "percent_of_channels_reflected": {"lower Ta": 59.7, "upper Mo": 37.3}, "percent_that_must_reflect_for_want_of_a_channel_at_the_same_wavevector_of_this_cell": {"lower Ta": 38.0, "upper Mo": 4.0}, "change_in_the_resistance_on_every_other_k_point_percent": -3.4}}, "range_across_methods_as_percent_of_their_mean": 7.5, "what_it_adds_to_a_via_of_10_by_10_nm_in_r²SCAN_ohm": 6.85, "specific_resistance_if_the_join_scattered_every_electron_at_random_from_r²SCAN's_leads_fOhm_m2": 0.736}, "adhesion": {"lower Ta | upper Mo": {"work_of_adhesion_J_m2": {"r²SCAN": 6.04, "PBEsol": 6.17, "RPBE": 5.28}, "work_functions_of_the_parted_faces_in_r²SCAN_eV": {"lower half": 4.94, "upper half": 4.42}}}, "with_copper_for_comparison": {"Ta(110) | Cu(111)": {"specific_resistance_fOhm_m2": {"r²SCAN": 0.887, "PBEsol": 0.807, "LAK": 1.02, "PBEsol+SOC": 0.823}, "work_of_adhesion_J_m2": {"r²SCAN": 3.51, "PBEsol": 3.65, "RPBE": 2.79}}, "Cu(111) | Mo(110)": {"specific_resistance_fOhm_m2": {"r²SCAN": 1.46, "PBEsol": 1.39, "LAK": 1.53}, "work_of_adhesion_J_m2": {"r²SCAN": 3.58, "PBEsol": 3.82, "RPBE": 2.85}}}, "bonds_and_charges_in_r²SCAN": {"lower Ta | upper Mo": {"spacing_of_the_two_first_layers_A": 2.25, "their_ranges_of_heights_A": [0.0, 0.0], "pairs_of_the_two_materials": {"Ta-Mo": {"shortest_A": 2.77, "within_3.48_A": {"per_nm2": 54.3, "mean_A": 2.98}}}, "atoms_at_the_interface": {"lower Ta": {"Ta": {"atoms": 4, "mean_bader_charge_e": 0.17}}, "upper Mo": {"Mo": {"atoms": 4, "mean_bader_charge_e": -0.17}}}}, "the leads' deeper relaxed planes": {"lower Ta": {"Ta": {"atoms": 8, "mean_bader_charge_e": 0.0}}, "upper Mo": {"Mo": {"atoms": 8, "mean_bader_charge_e": 0.0}}}, "net_bader_charge_e_per_nm2": {"lower Ta": 2.3, "upper Mo": -2.3}}, "structure": {"about": "The relaxed slab. Its first 8 atoms and its next 8 are perfect crystal, which the lower and the upper lead continue.", "cell_A": [[5.5907, 0.0, 0.0], [-1.8636, 5.271, 0.0], [0.0, 0.0, 34.0]], "atoms_A": [["Ta", 0.0, 0.0, 8.895], ["Ta", -0.932, 2.635, 8.895], ["Ta", 2.795, 0.0, 8.895], ["Ta", 1.864, 2.635, 8.895], ["Ta", 0.932, 1.318, 6.5], ["Ta", 0.0, 3.953, 6.5], ["Ta", 3.727, 1.318, 6.5], ["Ta", 2.795, 3.953, 6.5], ["Mo", 3.729, 1.317, 24.848], ["Mo", 2.798, 3.952, 24.848], ["Mo", 0.934, 1.317, 24.848], ["Mo", 0.002, 3.952, 24.848], ["Mo", -0.93, 2.635, 27.028], ["Mo", 0.002, -0.001, 27.028], ["Mo", 1.866, 2.635, 27.028], ["Mo", 2.798, -0.001, 27.028], ["Ta", 0.932, 1.319, 16.073], ["Ta", 0.0, 3.954, 16.073], ["Ta", 3.727, 1.319, 16.073], ["Ta", 2.795, 3.954, 16.073], ["Ta", 1.864, 2.636, 13.673], ["Ta", 2.795, 0.0, 13.673], ["Ta", -0.932, 2.636, 13.673], ["Ta", 0.0, 0.0, 13.673], ["Ta", 2.795, 3.953, 11.273], ["Ta", 3.727, 1.318, 11.273], ["Ta", 0.0, 3.953, 11.273], ["Ta", 0.932, 1.318, 11.273], ["Mo", -0.932, 2.636, 18.32], ["Mo", 0.0, 0.001, 18.32], ["Mo", 1.863, 2.636, 18.32], ["Mo", 2.795, 0.001, 18.32], ["Mo", 0.0, 3.954, 20.476], ["Mo", 0.931, 1.319, 20.476], ["Mo", 2.795, 3.954, 20.476], ["Mo", 3.727, 1.319, 20.476], ["Mo", 2.796, 0.0, 22.66], ["Mo", 1.864, 2.636, 22.66], ["Mo", 0.0, 0.0, 22.66], ["Mo", -0.931, 2.636, 22.66]]}, "run_times": ["r²SCAN relaxation of a bulk crystal, in our DFT code, 2 runs (1 atoms): 4 to 5 s each on 8 vCPUs (AMD EPYC).", "r²SCAN relaxation of the bulk crystals on their common plane lattice, in our DFT code (1 atoms): 33 s on 16 vCPUs (AMD EPYC).", "search for the stack's forms with the learned potentials PET-MAD-XS and PET-MAD, 2 runs (40 atoms): 120 to 154 s each on 16 vCPUs (Intel Xeon).", "r²SCAN relaxation of the stack, in our DFT code (40 atoms): 192 s on 16 vCPUs (AMD EPYC).", "r²SCAN single point, in our DFT code (40 atoms): 41 s on one H200.", "r²SCAN relaxation of one of the parted halves, in our DFT code, 2 runs (20 atoms): 31 to 45 s each on 16 vCPUs (AMD EPYC).", "r²SCAN single point, in our DFT code, 2 runs (20 atoms): 235 to 1,245 s each on 16 vCPUs (AMD EPYC, Intel Xeon).", "PBEsol relaxation of a bulk crystal, in our DFT code (1 atoms): 6 s on 16 vCPUs (Intel Xeon).", "PBEsol relaxation of a bulk crystal, in our DFT code (1 atoms): 6 s on 8 vCPUs (AMD EPYC).", "PBEsol single point, in our DFT code, 2 runs (20 atoms): 72 to 171 s each on 16 vCPUs (AMD EPYC).", "RPBE relaxation of a bulk crystal, in our DFT code (1 atoms): 7 s on 16 vCPUs (AMD EPYC).", "RPBE relaxation of a bulk crystal, in our DFT code (1 atoms): 6 s on 8 vCPUs (AMD EPYC).", "RPBE single point, in our DFT code, 2 runs (20 atoms): 138 to 179 s each on 16 vCPUs (AMD EPYC).", "PBEsol single point, in our DFT code (40 atoms): 25 s on one H200.", "RPBE single point, in our DFT code (40 atoms): 17 s on one H200.", "r²SCAN transmission in our DFT code (76 atoms): 39 s on one H200.", "PBEsol transmission in our DFT code (76 atoms): 31 s on one H200.", "LAK transmission in our DFT code (76 atoms): 41 s on one H200.", "PBEsol+SOC transmission in our DFT code (76 atoms): 131 s on one H200."]}